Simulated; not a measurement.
{"formula": "SrLa3O4Se3", "space_group": "Amm2", "property": "surface energy and work function", "of": {"face": "(1 0 0)", "termination": "half a plane of SrOSe, with La at 1.97 Å beneath it as cut"}, "method": {"name": "r²SCAN on a slab", "program": "dft", "known_error": "In our r²SCAN tests, work functions were 0.2 eV too low on average and up to 0.7 (37 faces of 16 crystals), and five elements' mean surface energies within 21% of measurement; compounds' are untested."}, "notes": ["The surface stress is rough: in our test on one face of a metal, it went from 0.8 to 1.9 N/m with the mesh and the thickness.", "The cut leaves half of one plane on each side, and a face that ends in a whole plane can have very different values.", "The cut breaks 6.9 La–Se (3.50 Å), 3.4 La–O (2.27 Å), 3.4 Se–Se (2.69 Å) and 3.4 Sr–O (2.46 Å) bonds per nm², for the two new faces together.", "The slab is bare and stoichiometric. A learned potential (PET-OMat) chose its cut and starting positions, from which r²SCAN relaxed it, with its middle held. A reconstruction may have been missed, and no other thickness was tried."], "caution": "Some of these results are doubtful; see the notes after them.", "values": {"surface_energy_J_per_m2": 0.62, "work_function_eV": null, "tensile_surface_stress_averaged_over_directions_N_per_m": 0.9, "outer_atoms_move_out_from_slab_middle_A": {"Sr": -0.04, "O": -0.06, "Se": -0.1}}, "structure": {"cell": {"a": 8.19, "b": 4.213, "c": 13.794}, "sites": [["Sr", "2a", 0, 0, 0], ["La", "2b", 0.5, 0, 0.0099], ["La", "4c", 0.2407, 0, 0.673], ["O", "2a", 0, 0, 0.5911], ["O", "2b", 0.5, 0, 0.5967], ["O", "4c", 0.2567, 0, 0.0932], ["Se", "2a", 0, 0, 0.316], ["Se", "4c", 0.3228, 0, 0.3537]], "relaxed_in": "r²SCAN", "starting_structure": "a calculated one, made by putting other elements into a structure from the Materials Project or the Crystallography Open Database and relaxing it with the learned potential PET-OMat", "slab": {"atoms": 44, "thickness_A": 16.4, "surface_cell": {"a": 4.21, "b": 13.79, "gamma": 90.0}}}, "ground_state": {"method": "r²SCAN", "program": "dft", "energy_above_hull_meV_per_atom": 46, "magnetic_order": "none"}, "notes_on_the_results": {"notes": ["The crystal has next to no gap, but the slab has one of 0.43 eV, and its Fermi level is taken at the middle of that. So its levels are unreliable, and aren't given as values.", "By its gap, even the slab's middle seems to have lost the crystal's carriers. So the surface energy and stress may depend on the slab's thickness, and needn't be a thick crystal's."]}, "run_times": {"this_property": ["The learned potential PET-OMat, first guess at the structure, which DFT may not use (11 atoms): 8 s on 4 vCPUs (AMD EPYC).", "The learned potential PET-OMat, screening and relaxations of candidate slabs, 3 runs (at most 112 atoms): from 44 s (1 face) to 6.9 min (13 faces) on 16 vCPUs, summing to 8.4 min.", "r²SCAN relaxation in a fixed cell, 3 runs (cell with vacuum): from 77 s (44 atoms, 27 k-points, 7 steps) to 93 s (44 atoms, 20 k-points, 6 steps) on 16 vCPUs (AMD EPYC), summing to 4.2 min.", "r²SCAN single point, 6 runs: from 30 s (11 atoms, 882 k-points) to 4.5 min (44 atoms, 52 k-points, cell with vacuum) on 16 vCPUs, summing to 9.9 min.", "r²SCAN single point with band energies (44 atoms, 52 k-points, bands at 21 k-points, cell with vacuum): 2.0 min on 16 vCPUs (AMD EPYC).", "Together these used 6.6 vCPU-hours.", "These runs were for 3 cuts of its faces together."]}}